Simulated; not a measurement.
{"formula": "Ba2SmInSe5", "space_group": "Cmc2_1", "property": "relaxed structure and ground state", "method": {"name": "SCAN", "program": "VASP 6.6.1", "in_general": "The crystal is relaxed with density functional theory in VASP, a plane-wave PAW code, using SCAN, a meta-GGA functional, with spin. DFT starts from a learned potential's guess (PET-MAD or PET-OMat) where that lies near the starting structure, and from the starting structure too where the guess goes far. A few collinear magnetic orders are tried wherever a moment survives, and the relaxation keeps the starting symmetry unless such an order lowers it. All this is at 0 K, for perfectly ordered crystals, without zero-point energy, spin–orbit coupling, a Hubbard U or long-range dispersion forces. VASP gives the energies, forces and stresses, and our own optimiser moves the atoms and the cell, with the stress corrected for the finite cutoff.", "caveats": ["Holding 4f in the core can leave false steps in formation energy against La and Lu, which keep it in the valence. We haven't measured them in SCAN. A frozen 4f shell overstates the lanthanides' contraction. In our r²SCAN tests against measured cells, insulators' volumes were typically 2% too large with Pr or Nd and 1 to 2% too small with Dy to Tm, against 0.5% too large with Y, La or Lu.", "Our PAW files hold the 4f electrons of Sm in the core, as those of a trivalent ion, so its 4f moments and levels are left out unless a method treats that shell by name."]}, "notes": ["Sm is calculated as trivalent, with its 4f electrons held in the core, so their moment and levels are left out.", "Holding 4f in the core can leave false steps in formation energy against La and Lu, which keep it in the valence. We haven't measured them in SCAN. A frozen 4f shell overstates the lanthanides' contraction. In our r²SCAN tests against measured cells, insulators' volumes were typically 2% too large with Pr or Nd and 1 to 2% too small with Dy to Tm, against 0.5% too large with Y, La or Lu."], "structure": {"cell": {"a": 4.313, "b": 19.075, "c": 13.412}, "sites": [["Ba", "4a", 0, 0.1166, 0], ["Ba", "4a", 0, 0.1308, 0.3663], ["Sm", "4a", 0, 0.2109, 0.6628], ["In", "4a", 0, 0.4468, 0.2451], ["Se", "4a", 0, 0.0479, 0.6332], ["Se", "4a", 0, 0.2909, 0.0204], ["Se", "4a", 0, 0.3142, 0.3138], ["Se", "4a", 0, 0.3569, 0.6805], ["Se", "4a", 0, 0.4954, 0.9147]], "relaxed_in": "SCAN", "starting_structure": "a measured one from the Crystallography Open Database", "before_relaxation": {"space_group": "Cmc2_1", "cell": {"a": 4.287, "b": 18.805, "c": 13.25}, "sites": [["Ba", "4a", 0, 0.1162, 0], ["Ba", "4a", 0, 0.1312, 0.3675], ["Sm", "4a", 0, 0.2108, 0.6642], ["In", "4a", 0, 0.4486, 0.2447], ["Se", "4a", 0, 0.0481, 0.6324], ["Se", "4a", 0, 0.291, 0.0208], ["Se", "4a", 0, 0.3143, 0.3153], ["Se", "4a", 0, 0.3588, 0.6814], ["Se", "4a", 0, 0.4948, 0.9163]]}}, "values": {"volume_Å3_per_atom": 30.65, "density_g_per_cm3": 5.63, "formation_energy_eV_per_atom": -1.875, "band_gap_eV": 1.5, "least_direct_gap_eV": 1.5, "magnetic_order_without_4f_moments": "none"}, "measured": ["Measured at 153 K: a = 4.287 Å, b = 18.805 Å and c = 13.250 Å (Yin et al., Inorganic Chemistry, 2012; COD 4329520). The relaxed volume is 3.3% larger. In the measured cell, the relaxed fractional coordinates put every atom within 0.04 Å of its measured place."], "notes_on_the_results": {"notes": ["Relaxed Ba₂SmInSe₅: space group Cmc2_1, 18 atoms in the primitive cell, 30.65 Å³ per atom, 5.63 g/cm³", "Neighbours: Ba1 and Ba2 have 8 Se at 3.28 to 3.91 Å [more Se from 4.63 Å]. Sm has 6 Se at 2.80 to 3.13 Å [SmSe₆ octahedron, uneven bonds, angles 85 to 97°]. In has 4 Se (1 at 2.53, 2 at 2.63 and 1 at 2.69 Å) [InSe₄, with angles of 96, 103, 110 and 120°]. Se1 has 2 In at 2.63 Å (110° apart), 1 Sm at 3.13 Å and 2 Ba at 3.61 and 3.91 Å. Se2 has 2 Sm at 2.88 Å (97° apart) and 3 Ba at 3.34 Å. Se3 has 1 In at 2.69 Å, 2 Sm at 3.00 Å and 3 Ba (2 at 3.55 and 1 at 3.57 Å). Se4 has 1 Sm at 2.80 Å and 4 Ba (2 at 3.28 and 2 at 3.30 Å). Se5 has 1 In at 2.53 Å and 4 Ba (2 at 3.30 and 2 at 3.36 Å). The shortest Sm–In distance is 3.86 Å.", "Formation energy: −1.875 eV per atom, from bcc Ba (space group Im-3m), rhombohedral Sm (space group R-3m), tetragonal In (space group I4/mmm) and trigonal Se (space group P3_121).", "Magnetism: no moments survive from a start with parallel spins. Sm's 4f moment is left out, since its 4f electrons are held in the core.", "Band gap (SCAN): 1.50 eV, direct, at Γ."]}, "run_times": {"this_calculation": ["The learned potential PET-OMat, first guess at the structure, which DFT may not use (18 atoms): 9 s on 4 vCPUs (AMD EPYC).", "VASP, SCAN single point (18 atoms, 10 k-points, spin-polarised, light settings): 7.6 min on 4 vCPUs (AMD EPYC).", "VASP, SCAN single point (18 atoms, 81 k-points): 5.2 min on 16 vCPUs (AMD EPYC).", "The learned potential PET-OMat, finite-difference Hessian to precondition DFT's relaxation (18 atoms): 13 s on 4 vCPUs (AMD EPYC).", "VASP, SCAN relaxation (18 atoms, 10 k-points, 3 steps): 5.0 min on 16 vCPUs (AMD EPYC).", "VASP, SCAN single point with band energies (18 atoms, 20 k-points, bands at 59 k-points): 15 min on 16 vCPUs (AMD EPYC).", "Together these used 7.2 vCPU-hours."]}}